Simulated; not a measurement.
{"formula": "La4PtTe2S", "space_group": "P2/m", "property": "surface energy and work function", "of": {"face": "(1 0 -1)", "terminations": ["La, with PtTe at 0.09 Å beneath it as cut", "La2TeS, with La at 3.07 Å beneath it as cut"]}, "method": {"name": "r²SCAN+rVV10 on a slab", "program": "dft", "known_error": "In our r²SCAN tests, work functions were 0.2 eV too low on average and up to 0.7 (37 faces of 16 crystals), and five elements' mean surface energies within 21% of measurement; compounds' are untested."}, "notes": ["The surface stress is rough: in our test on one face of a metal, it went from 0.8 to 1.9 N/m with the mesh and the thickness.", "The cut breaks 5.2 La–Te (3.24 to 3.28 Å), 2.6 La–Pt (3.11 Å) and 2.6 La–S (3.08 Å) bonds per nm², for the two new faces together.", "The slab's two sides differ, so its energy and stress are their means, and any pair of numbers is in the order of the terminations.", "The slab is bare and stoichiometric. A learned potential (PET-OMat) chose its cut and starting positions, from which r²SCAN+rVV10 relaxed it, with its middle held. A reconstruction may have been missed, and no other thickness was tried.", "The values leave out spin–orbit coupling."], "structure": {"cell": {"a": 7.65, "b": 4.271, "c": 7.863, "beta": 109.51}, "sites": [["La", "2m", 0.266, 0, 0.775], ["La", "2n", 0.2277, 0.5, 0.213], ["Pt", "1a", 0, 0, 0], ["Te", "1f", 0, 0.5, 0.5], ["Te", "1g", 0.5, 0, 0.5], ["S", "1e", 0.5, 0.5, 0]], "relaxed_in": "r²SCAN+rVV10", "starting_structure": "a calculated one from the Alexandria database", "slab": {"atoms": 16, "thickness_A": 12.7, "surface_cell": {"a": 4.27, "b": 8.95, "gamma": 90.0}}}, "values": {"mean_surface_energy_J_per_m2": 0.74, "work_function_eV": [3.34, 2.5], "mean_tensile_surface_stress_averaged_over_directions_N_per_m": 0.9, "outer_atoms_move_out_from_slab_middle_A": [{"La": -0.09}, {"La": -0.15, "Te": 0.22, "S": 0.01}]}, "ground_state": {"method": "r²SCAN+rVV10", "program": "dft", "energy_above_hull_meV_per_atom": 29, "magnetic_order": "none"}, "run_times": {"this_property": ["The learned potential PET-OMat, first guess at the structure, which DFT may not use (8 atoms): 9 s on 4 vCPUs (AMD EPYC).", "The learned potential PET-OMat, screening and relaxations of candidate slabs, 3 runs (at most 112 atoms): from 28 s (1 face) to 2.6 min (14 faces) on 16 vCPUs, summing to 3.6 min.", "r²SCAN+rVV10 relaxation in a fixed cell, 4 runs (cell with vacuum): from 38 s (16 atoms, 45 k-points, 4 steps) to 3.1 min (32 atoms, 25 k-points, 7 steps) on 16 vCPUs (Intel Xeon), summing to 6.8 min.", "r²SCAN+rVV10 single point, 8 runs: from 35 s (8 atoms, 819 k-points) to 98 s (32 atoms, 56 k-points, cell with vacuum) on 16 vCPUs (Intel Xeon), summing to 8.3 min.", "Together these used 5.0 vCPU-hours.", "These runs were for 4 cuts of its faces together."]}}